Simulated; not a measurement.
{"formula": "Mg2ZrSnO6", "space_group": "R3", "property": "infrared spectrum", "method": {"name": "r²SCAN, from the harmonic vibrations at Γ and the Born charges", "program": "dft", "known_error": "In our tests of r²SCAN on 200 measured infrared and Raman lines of 41 crystals, half of the frequencies were within 1.6% and nine in ten within 7%, soft ones worst, but no intensity was compared with a measurement."}, "notes": ["By symmetry, the optical modes are 9A + 9E, seen in both Raman and infrared spectra.", "Only a few kinds of bond are examined in naming a mode's motion, so it may also stretch others.", "The lines are at their harmonic, transverse frequencies. Stability away from Γ wasn't calculated. Intensities are areas, averaged over directions and for a mole of the formula as it's written. A relative one has the largest as 100. Brackets give the direction of the field that is absorbed. Only the main shares of the kinetic energy are given.", "The values leave out spin–orbit coupling.", "The remaining notes are on the crystal's structure and ground state.", "The gap in r²SCAN is typically 20 to 30% too narrow, by our tests."], "structure": {"cell": {"a": 5.262, "c": 14.176}, "sites": [["Mg", "3a", 0, 0, 0], ["Mg", "3a", 0, 0, 0.4961], ["Zr", "3a", 0, 0, 0.2098], ["Sn", "3a", 0, 0, 0.7063], ["O", "9b", 0.0338, 0.3601, 0.7713], ["O", "9b", 0.0349, 0.6695, 0.2725]], "relaxed_in": "r²SCAN", "starting_structure": "a calculated one from the Alexandria database"}, "values": {"infrared_active_lines": 18, "strongest_line_cm-1": 416, "its_intensity_km_per_mol": 1709, "total_intensity_km_per_mol": 8744, "highest_polar_longitudinal_frequency_cm-1": 745, "lines": [{"frequency_cm-1": 196, "symmetry": "A (∥ c)", "relative_intensity": 0, "raman_active": true, "kinetic_energy": "Zr 38%, Mg 32%, Sn 27%"}, {"frequency_cm-1": 222, "symmetry": "E (⊥ c)", "relative_intensity": 16, "raman_active": true, "kinetic_energy": "Zr 48%, Sn 34%"}, {"frequency_cm-1": 252, "symmetry": "A (∥ c)", "relative_intensity": 49, "raman_active": true, "kinetic_energy": "O 50%, Sn 22%"}, {"frequency_cm-1": 260, "symmetry": "E (⊥ c)", "relative_intensity": 43, "raman_active": true, "kinetic_energy": "O 77%, Mg 17%", "motion": "stretches Mg–O"}, {"frequency_cm-1": 295, "symmetry": "E (⊥ c)", "relative_intensity": 3, "raman_active": true, "kinetic_energy": "O 82%"}, {"frequency_cm-1": 296, "symmetry": "A (∥ c)", "relative_intensity": 43, "raman_active": true, "kinetic_energy": "Mg 67%, O 30%", "motion": "stretches Mg–O"}, {"frequency_cm-1": 308, "symmetry": "E (⊥ c)", "relative_intensity": 3, "raman_active": true, "kinetic_energy": "Mg 41%, O 31%, Zr 16%"}, {"frequency_cm-1": 356, "symmetry": "A (∥ c)", "relative_intensity": 5, "raman_active": true, "kinetic_energy": "Mg 55%, O 27%", "motion": "stretches Mg–O"}, {"frequency_cm-1": 366, "symmetry": "E (⊥ c)", "relative_intensity": 49, "raman_active": true, "kinetic_energy": "Mg 58%, O 34%"}, {"frequency_cm-1": 416, "symmetry": "E (⊥ c)", "relative_intensity": 100, "raman_active": true, "kinetic_energy": "O 53%, Mg 46%", "motion": "stretches Mg–O"}, {"frequency_cm-1": 418, "symmetry": "A (∥ c)", "relative_intensity": 0, "raman_active": true, "kinetic_energy": "O 75%"}, {"frequency_cm-1": 452, "symmetry": "A (∥ c)", "relative_intensity": 11, "raman_active": true, "kinetic_energy": "O 96%", "motion": "stretches Mg–O"}, {"frequency_cm-1": 455, "symmetry": "E (⊥ c)", "relative_intensity": 57, "raman_active": true, "kinetic_energy": "O 94%", "motion": "stretches Mg–O"}, {"frequency_cm-1": 513, "symmetry": "A (∥ c)", "relative_intensity": 4, "raman_active": true, "kinetic_energy": "O 97%", "motion": "stretches Mg–O"}, {"frequency_cm-1": 536, "symmetry": "E (⊥ c)", "relative_intensity": 37, "raman_active": true, "kinetic_energy": "O 94%"}, {"frequency_cm-1": 558, "symmetry": "A (∥ c)", "relative_intensity": 52, "raman_active": true, "kinetic_energy": "O 96%", "motion": "stretches Sn–O"}, {"frequency_cm-1": 612, "symmetry": "E (⊥ c)", "relative_intensity": 37, "raman_active": true, "kinetic_energy": "O 97%", "motion": "stretches Sn–O"}, {"frequency_cm-1": 723, "symmetry": "A (∥ c)", "relative_intensity": 0, "raman_active": true, "kinetic_energy": "O 100%", "motion": "stretches Sn–O"}]}, "ground_state": {"method": "r²SCAN", "program": "dft", "energy_above_hull_meV_per_atom": 35, "magnetic_order": "none"}, "notes_on_the_results": {"notes": ["The Born charges, as means over directions and each element's atoms, are 2.06 for Mg, 5.21 for Zr, 4.36 for Sn and −2.28 for O. A line's dipole needn't follow from the mean Born charges, since their principal values run from −3.54 to −1.59 for O."]}, "run_times": {"this_property": ["r²SCAN DFPT Γ-point phonons, permittivity and Born charges with their ground state (10 atoms, 98 k-points, further k-points of its own for the field's response): 14 s on 16 vCPUs (AMD EPYC)."]}}